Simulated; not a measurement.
{"formula": "LaRu2In2B", "space_group": "P4/mmm", "property": "orbital make-up of the electronic states", "method": {"name": "r²SCAN, with Löwdin's projections of the states", "program": "our DFT code", "known_error": "In our tests on 61 crystals, our DFT code and VASP agreed within 0.05 eV on a centre and 1 point on a share nine times in ten, but another choice of orbitals often changes a share by 10 to 60% of itself, and typically moves a centre by 0.1 eV, or by 0.3 for an early metal's d and 0.7 for a metal's p."}, "notes": ["Our DFT code projects the states on free atoms' orbitals, made orthogonal by Löwdin's method, and our own script averages over energy, so counts and shares are approximate.", "A shell's centre is the mean energy of the middle 80% of its filled states, over all its element's atoms, and its marks are the means around their 10% and 90% points. Its count includes its share of the bonds, so a formally empty shell has one too.", "Energies are from the Fermi level, and states are counted down to −12 eV, or −17 for La 5d, In 5s, In 5p and B 2p. A shell may have gaps between its marks, so its centre is a mean and needn't be a level. Weight in a distant band can pull a mark far out, and the centre too.", "Densities of states are of both spins, and are converged to about 5%, except beside narrow peaks and in dips. Those at the Fermi level are averaged over about 0.1 eV, so beside a steep edge they take in its tail.", "The rest of the states lies in shells that aren't named, such as most elements' outer s, or in no orbital, as between the atoms. Most metals' empty p shells aren't projected on, so their neighbours' counts and shares take in part of that weight.", "The d shell of La is wide enough to take in part of the neighbours' states, so its weight in the filled states and at the Fermi level can be too high.", "The f shell of La is empty in the free atom, so its count is mixed in from other states, and its weight in the filled states and at the Fermi level depends much on the projection.", "These states are calculated without spin–orbit coupling, which would split In 5p."], "values": {"filled_shells": {"La 5d": {"electrons_per_atom": 2.0, "centre_eV": -2.54, "lower_mark_eV": -6.6, "upper_mark_eV": -0.5}, "La 4f": {"electrons_per_atom": 0.2, "centre_eV": -1.39, "lower_mark_eV": -4.3, "upper_mark_eV": -0.2}, "Ru 4d": {"electrons_per_atom": 7.3, "centre_eV": -2.29, "lower_mark_eV": -4.8, "upper_mark_eV": -0.7}, "In 5s": {"electrons_per_atom": 1.0, "centre_eV": -6.16, "lower_mark_eV": -7.6, "upper_mark_eV": -3.4}, "In 5p": {"electrons_per_atom": 2.0, "centre_eV": -2.69, "lower_mark_eV": -6.3, "upper_mark_eV": -0.8}, "B 2p": {"electrons_per_atom": 2.2, "centre_eV": -3.3, "lower_mark_eV": -5.3, "upper_mark_eV": -1.3}}, "states_at_the_fermi_level_per_eV_per_atom": 0.31, "mean_states_per_eV_per_atom_in_ranges_from_the_fermi_level": {"−1.5 to 0 eV": 0.78, "−0.3 to 0 eV": 0.45, "0 to 0.3 eV": 0.22, "0 to 1.5 eV": 0.57}, "shares_at_the_fermi_level_percent": {"Ru 4d": 47, "La 5d": 22, "In 5p": 17, "La 4f": 3, "In 5s": 3, "B 2p": 3, "the rest": 5}, "states_at_the_fermi_level_per_eV_per_atom_of_its_element": {"La 5d": 0.41, "La 4f": 0.062, "Ru 4d": 0.44, "In 5s": 0.027, "In 5p": 0.16, "B 2p": 0.053}}, "structure": {"cell": {"a": 4.307, "c": 6.056}, "sites": [["La", "1a", 0, 0, 0], ["Ru", "2e", 0, 0.5, 0.5], ["In", "2h", 0.5, 0.5, 0.2343], ["B", "1b", 0, 0, 0.5]], "relaxed_in": "r²SCAN", "starting_structure": "a calculated one from the Alexandria database"}, "ground_state": {"method": "r²SCAN", "program": "our DFT code", "energy_above_hull_meV_per_atom": 37, "magnetic_order": "none"}, "notes_on_the_results": {"notes": ["Within 1.5 eV of the Fermi level the density of states, per eV and atom and averaged over about 0.1 eV, is highest (1.22) at +1.45 eV. Within 1.5 eV of the Fermi level it is lowest (0.20) at +0.15 eV."]}, "run_times": {"this_property": ["Our DFT code, r²SCAN single point with density of states (6 atoms, 384 k-points, 2,475-point k-mesh for the density of states): 36 s on 4 vCPUs (AMD EPYC)."]}}